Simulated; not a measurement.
{"formula": "Pa2Pt4BeSi3", "space_group": "P-4m2", "property": "orbital make-up of the electronic states", "method": {"name": "r²SCAN, with Löwdin's projections of the states", "program": "our DFT code", "known_error": "In our tests on 61 crystals, our DFT code and VASP agreed within 0.05 eV on a centre and 1 point on a share nine times in ten, but another choice of orbitals often changes a share by 10 to 60% of itself, and typically moves a centre by 0.1 eV, or by 0.3 for an early metal's d and 0.7 for a metal's p."}, "notes": ["Our DFT code projects the states on free atoms' orbitals, made orthogonal by Löwdin's method, and our own script averages over energy, so counts and shares are approximate.", "A shell's centre is the mean energy of the middle 80% of its filled states, over all its element's atoms, and its marks are the means around their 10% and 90% points. Its count includes its share of the bonds, so a formally empty shell has one too.", "Energies are from the Fermi level, and states are counted down to −12 eV, or −17 for Pa 6d and Si 3p. A shell may have gaps between its marks, so its centre is a mean and needn't be a level. Weight in a distant band can pull a mark far out, and the centre too.", "In reality the 5f states of Pa are much changed by spin–orbit coupling and by correlation, which are left out, so their figures are only a rough guide.", "Densities of states are of both spins, and are converged to about 5%, except beside narrow peaks and in dips. Those at the Fermi level are averaged over about 0.1 eV, so beside a steep edge they take in its tail.", "The rest of the states lies in shells that aren't named, such as most elements' outer s, or in no orbital, as between the atoms. Most metals' empty p shells aren't projected on, so their neighbours' counts and shares take in part of that weight.", "The d shell of Pa is wide enough to take in part of the neighbours' states, so its weight in the filled states and at the Fermi level can be too high.", "These states are calculated without spin–orbit coupling, which would split Pt 5d.", "The remaining notes are on the crystal's structure and ground state.", "Few compounds of Pa have been made, so a missing competing phase is likelier than usual.", "DFT can miss strong correlation in the 5f bands of protactinium, so the real states at the Fermi level may be quite different."], "values": {"filled_shells": {"Pa 6d": {"electrons_per_atom": 3.1, "centre_eV": -3.31, "lower_mark_eV": -8.3, "upper_mark_eV": -0.5}, "Pa 5f": {"electrons_per_atom": 1.6, "centre_eV": -1.37, "lower_mark_eV": -4.9, "upper_mark_eV": -0.2}, "Pt 5d": {"electrons_per_atom": 8.8, "centre_eV": -4.58, "lower_mark_eV": -6.5, "upper_mark_eV": -2.3}, "Si 3p": {"electrons_per_atom": 2.7, "centre_eV": -4.36, "lower_mark_eV": -7.1, "upper_mark_eV": -0.9}}, "states_at_the_fermi_level_per_eV_per_atom": 0.51, "mean_states_per_eV_per_atom_in_ranges_from_the_fermi_level": {"−1.5 to 0 eV": 0.61, "−0.3 to 0 eV": 0.61, "0 to 0.3 eV": 0.67, "0 to 1.5 eV": 1.88}, "shares_at_the_fermi_level_percent": {"Pa 5f": 42, "Pt 5d": 22, "Si 3p": 12, "Pa 6d": 12, "the rest": 12}, "states_at_the_fermi_level_per_eV_per_atom_of_its_element": {"Pa 6d": 0.31, "Pa 5f": 1.08, "Pt 5d": 0.28, "Si 3p": 0.21}}, "structure": {"cell": {"a": 4.149, "c": 9.742}, "sites": [["Pa", "2g", 0, 0.5, 0.2598], ["Pt", "1a", 0, 0, 0], ["Pt", "1b", 0.5, 0.5, 0], ["Pt", "2g", 0, 0.5, 0.6244], ["Be", "1c", 0.5, 0.5, 0.5], ["Si", "1d", 0, 0, 0.5], ["Si", "2g", 0, 0.5, 0.8652]], "relaxed_in": "r²SCAN", "starting_structure": "a calculated one from the Alexandria database"}, "ground_state": {"method": "r²SCAN", "program": "our DFT code", "energy_above_hull_meV_per_atom": 0, "magnetic_order": "none"}, "notes_on_the_results": {"notes": ["Within 1.5 eV of the Fermi level the density of states, per eV and atom and averaged over about 0.1 eV, is highest (5.34) at +0.70 eV. It stays above half of that from +0.58 to +0.93 eV. Within 1.5 eV of the Fermi level it is lowest (0.42) at −0.95 eV."]}, "run_times": {"this_property": ["Our DFT code, r²SCAN single point with density of states (10 atoms, 324 k-points, 1,792-point k-mesh for the density of states): 33 s on 16 vCPUs (Intel Xeon)."]}}